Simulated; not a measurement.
{"formula": "Li3PdGa3O8", "space_group": "R-3m", "property": "band gap", "method": {"name": "HSE06, without phonons or spin–orbit coupling, but for the values that name the coupling", "program": "dft", "known_error": "We have no test on such crystals, and in our tests on nine compounds of Pd, Pt or Ir without moments, none an oxide, fluoride or chloride, HSE06 missed the measured gap by 0.3 eV on average, either way."}, "notes": ["If this gap lies between the filled and the empty d levels of Pd, excitations within that shell can absorb light far below it.", "HSE06's band edges were sought on its k-mesh, at points where the ground state's bands lie at or near their edges, and where its own levels pointed to a narrower gap. So a place that symmetry doesn't fix is usually taken from those bands, and is only rough.", "Coordinates of k are in the reciprocal axes of the conventional cell."], "structure": {"cell": {"a": 5.877, "c": 14.457}, "sites": [["Li", "9d", 0.5, 0, 0.5], ["Pd", "3a", 0, 0, 0], ["Ga", "9e", 0.5, 0, 0], ["O", "6c", 0, 0, 0.2589], ["O", "18h", 0.1658, 0.8342, 0.0728]], "relaxed_in": "r²SCAN", "starting_structure": "a guess, made by putting other elements into a known structure and scaling its cell"}, "values": {"band_gap_eV": 3.65, "gap_type": "indirect", "valence_top_at": "Γ", "conduction_bottom_at": "zone-boundary point k = (0, 0.5, 1)", "least_direct_gap_eV": 4.16, "least_direct_gap_at": "near k = (0.05, 0.43, 0.9)", "band_gap_with_spin_orbit_eV": 3.63}, "ground_state": {"method": "r²SCAN", "program": "dft", "energy_above_hull_meV_per_atom": 45, "band_gap_eV": 2.36, "magnetic_order": "none"}, "notes_on_the_results": {"notes": ["The gap with spin–orbit coupling is HSE06's, less the 0.02 eV that the coupling takes from the gap in r²SCAN on this structure."]}, "run_times": {"this_property": ["HSE06 single point with band energies (15 atoms, 4×4×4 k-mesh, bands at 1 k-point): 16 s on 16 vCPUs (Intel Xeon).", "r²SCAN+SOC single point with band energies (15 atoms, 4×4×4 k-mesh, with a search for the band edges over many further k-points): 10 s on 16 vCPUs (AMD EPYC).", "Together these used 6.9 vCPU-minutes.", "Of these, the runs added for a study of the band edges with spin–orbit coupling (methods run: r²SCAN+SOC) used 2.7 vCPU-minutes.", "A calculation may also rest on runs that weren't added for it."]}}